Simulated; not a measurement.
{"formula": "CrTeI", "space_group": "Pmmn", "property": "one free layer's structure and bands, and the energy to peel it off the crystal", "method": {"name": "r²SCAN+rVV10", "program": "dft", "known_error": "Layers with moments or a Hubbard U are all but untested against measurement, and in our tests of r²SCAN+rVV10 on others its exfoliation energies lay within the wide scatter of measurements for three crystals and 35% under the one measurement for a fourth, and of gapless layers only graphene has been compared, whose work function it put 0.3 eV too low."}, "notes": ["The layer's values leave out spin–orbit coupling.", "The free layer keeps the order of spins that it has within the crystal, and no other was tried.", "Without a Hubbard U, r²SCAN can turn an insulating oxide or halide with moments into a metal, so the real layer may have a gap.", "The shortest contact between the crystal's layers is I–I.", "The layer was relaxed with about 14 Å of vacuum between its images, keeping its symmetry, and wasn't tested for distortions or unstable vibrations. Its cell is converged to about 0.3% by its stress, with any steps made between relaxations in fixed cells.", "The space group and the ground state are the bulk crystal's, as are the sizes of the errors in the later notes, though their warnings about the method hold for the layer too.", "The remaining notes are on the crystal's structure and ground state.", "Without a U, r²SCAN+rVV10 can turn an insulating oxide or halide with moments into a metal.", "r²SCAN+rVV10 can give a metal moments that are too large, or that the real one lacks, and can choose the wrong order.", "r²SCAN's large moments on Cr made several metals' volumes over 5% too large in our tests."], "caution": "Some of these results are doubtful; see the notes after them.", "values": {"exfoliation_energy_meV_per_Å2": 16.0, "exfoliation_energy_meV_per_atom": 57, "layer_band_gap_eV": 0.0, "layer_band_overlap_eV": 0.19, "layer_work_function_eV": 5.5, "layer_magnetic_order": "ferromagnetic", "layer_net_moment_μB_per_formula_unit": 3.02, "layer_thickness_between_outermost_nuclei_Å": 6.2, "layer_strain_when_freed_percent": {"least": -0.6, "greatest": -0.4}, "layer_spacing_in_the_crystal_Å": 8.44, "shortest_contact_between_layers_Å": 4.08}, "structure": {"free_layer": {"layer_group_in_its_standard_setting": "pmmn", "cell": {"a": 3.905, "b": 5.428, "gamma": 90.0}, "columns": ["element", "x", "y", "height_Å", "moment_within_its_sphere_μB"], "atoms": [["Cr", 0.75, 0.75, -1.19, 3.16], ["Cr", 0.25, 0.25, 1.19, 3.16], ["Te", 0.75, 0.25, -0.709, -0.22], ["Te", 0.25, 0.75, 0.709, -0.22], ["I", 0.25, 0.75, -3.102, -0.04], ["I", 0.75, 0.25, 3.102, -0.04]], "relaxed_in": "r²SCAN+rVV10"}, "bulk_crystal": {"origin_choice": 2, "cell": {"a": 3.92, "b": 5.46, "c": 8.436}, "sites": [["Cr", "2a", 0.25, 0.25, 0.1378], ["Te", "2b", 0.25, 0.75, 0.0865], ["I", "2b", 0.25, 0.75, 0.6371]], "relaxed_in": "r²SCAN+rVV10", "starting_structure": "a calculated one, made by putting other elements into a structure from the Materials Project or the Crystallography Open Database and relaxing it with the learned potential PET-OMat"}}, "ground_state": {"method": "r²SCAN+rVV10", "program": "dft", "energy_above_hull_meV_per_atom": 15, "magnetic_order": "ferromagnetic", "kind_of_order_is_decided_in_this_method": false}, "notes_on_the_results": {"notes": ["The layer's bands overlap only slightly, and the method makes gaps too narrow, so the real layer may have one.", "The remaining notes are on the crystal's structure and ground state.", "The crystal lies 15 meV per atom above another structure of this formula, one from our own calculations in space group F-43m.", "The magnetic order is undecided, since the lowest states are too close to rank with confidence.", "Spin–orbit coupling takes the ground state's density of states at the Fermi level from 0.15 to 0.20 per eV per atom."]}, "run_times": {"this_property": ["r²SCAN+rVV10 single point, 5 runs (6 atoms, spin-polarised): from 14 s (140 k-points, cell with vacuum) to 45 s (1,120 k-points) on 16 vCPUs, summing to 2.2 min.", "r²SCAN+rVV10 relaxation in a fixed cell, 4 runs (6 atoms, 140 k-points, spin-polarised, cell with vacuum): from 18 s to 25 s (both of those: 4 steps) on 16 vCPUs (AMD EPYC), summing to 84 s.", "r²SCAN+rVV10 single point with band energies, 4 runs (6 atoms, 140 k-points, spin-polarised, cell with vacuum): from 16 s (bands at 12 k-points) to 23 s (bands at 140 k-points) on 16 vCPUs (AMD EPYC), summing to 74 s.", "Together these used 78 vCPU-minutes."]}}